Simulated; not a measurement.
{"formula": "Rb2SnSb2Se6", "space_group": "P-3", "property": "band gap", "method": {"name": "HSE06, without phonons or spin–orbit coupling, but for the values that name the coupling", "program": "dft", "known_error": "In our tests on 150 semiconductors to which it gave 1 to 4 eV, HSE06 missed the measured gap by 0.3 eV on average, and was up to about 1 eV too narrow in ionic ones."}, "notes": ["HSE06's band edges were sought on its k-mesh, at points where the ground state's bands lie at or near their edges, and where its own levels pointed to a narrower gap. So a place that symmetry doesn't fix is usually taken from those bands, and is only rough.", "The change that spin–orbit coupling makes to the gap is from HSE06 made self-consistent with it.", "Coordinates of k are in the reciprocal axes of the conventional cell."], "structure": {"cell": {"a": 7.225, "c": 7.766}, "sites": [["Rb", "2d", "1/3", "2/3", 0.4249], ["Sn", "1a", 0, 0, 0], ["Sb", "2d", "1/3", "2/3", 0.9596], ["Se", "6g", 0.0913, 0.3275, 0.7817]], "relaxed_in": "r²SCAN+rVV10", "starting_structure": "a calculated one, made by putting other elements into a structure from the Materials Project or the Crystallography Open Database and relaxing it with the learned potential PET-OMat"}, "values": {"band_gap_eV": 1.32, "gap_type": "indirect", "valence_top_at": "near k = (0.26, −0.05, 0.45)", "conduction_bottom_at": "Γ", "least_direct_gap_eV": 1.67, "least_direct_gap_at": "near k = (0.06, 0.02, 0.02)", "band_gap_with_spin_orbit_eV": 1.31, "least_direct_gap_with_spin_orbit_eV": 1.65}, "ground_state": {"method": "r²SCAN+rVV10", "program": "dft", "energy_above_hull_meV_per_atom": 6, "band_gap_eV": 0.95, "band_gap_with_spin_orbit_eV": 0.95, "magnetic_order": "none"}, "run_times": {"this_property": ["HSE06 single point with band energies, 2 runs (11 atoms, bands at 2 k-points): 12 s (12 k-points) and 33 s (4×4×4 k-mesh) on 16 vCPUs (AMD EPYC).", "HSE06+SOC single point with band energies (11 atoms, 12 k-points, bands at 2 k-points): 2.6 min on 32 vCPUs (Intel Xeon).", "Together these used 96 vCPU-minutes."]}}